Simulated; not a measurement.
{"material": "amorphous SiO₂/largely crystalline HfO₂ with an oxide layer of Zr, at 10.9×10¹⁴ cations/cm²", "family": "thinner and thicker dipole layers between amorphous silica and largely crystalline hafnia", "design": {"dopant": "Zr", "codopant": null, "share": 50, "cations": 12}, "added_cations_1e14_per_cm2": {"Zr": 10.88}, "method": "Learned potentials made this structure. NEP89 quenched the two films, and PET-MAD relaxed them, and then, with every mass set to 25 u, melted the middle of the stack at 5000 K, held it at 3200 K for 4.5 ps, cooled it to 1400 K in 9 ps and then to 100 K, and relaxed it. r²SCAN at 500 eV (PAW, Γ point, dipole correction) then relaxed it for up to 12 steps, towards 0.12 eV/Å. Atoms tagged 0 stayed where the potentials put them, and those tagged 2 moved as one body. The undoped stacks' and crystalline oxides' values were calculated beforehand in the DFT code, with the same PAW files. A threshold shift is the vacuum step of a blank, which is the same stack with a layer of HfO₂, less this stack's. The blank's layer has as many cations as this one. What HSE06 adds to the blank is taken from a blank with eight. No cell was tested for whether bonds still join the silica to the hafnia.", "check_against_measurements": "At this dose the method failed its check. With La, Al and Y, mean shifts from the blank were 0.37 V off, where predicting no shift gives 0.29, though the three came out in the measured order. From the stack with no layer, which wasn't the check's zero, they were 0.20 V off. The measured values were interpolated or scaled from other doses, and the other elements and quantities are unchecked at this one. No measured shift was compared for Zr.", "limits": "There is no silicon channel, gate metal or fixed charge, and the layer was put at the interface by hand. The potentials have no explicit long-range electrostatics. PET-MAD's energies favour large dipoles more than r²SCAN's do, so it probably exaggerates differences between layers. The slab's free faces can set its gap. The melt's height is fixed by an assumed volume for each oxide, which the added thickness mostly repeats.", "note": "This is one small glass. Its step scatters from glass to glass by 0.6 to 1.2 V, depending on the layer, so only the mean of many is a prediction. A state's shares are as the DFT code divides it among the atoms, and another division would give other shares.", "zero_of_the_shifts": "The blank only adds HfO₂ to HfO₂, which should shift nothing, yet its vacuum step lies 0.41 ± 0.05 V from that of the stack with no layer, for an unknown cause. So the zero of these shifts is unsure by about that much, and those from the blank were mostly more negative than the measured ones. This layer's mean shift is negative from the blank and positive from the stack with no layer, so the calculation doesn't show which way it moves a threshold.", "threshold_shift_of_all_cells_V": {"mean": -0.118, "standard_error": 0.066, "cells": 128, "mean_from_the_stack_with_no_layer": 0.292}, "r2SCAN": {"vacuum_step_hafnia_less_silica_eV": -1.03, "slab_gap_eV": 4.017, "highest_filled_state_shares": {"O": 0.95, "Si": 0.0, "Hf": 0.05, "Zr": 0.0}, "lowest_empty_state_shares": {"O": 0.34, "Si": 0.01, "Hf": 0.09, "Zr": 0.56}, "threshold_shift_V": -0.116, "largest_force_left_eV_per_angstrom": 0.485, "dopants": {"Zr": {"effective_coordination_number": 5.1, "oxygen_bond_angstrom": 2.069, "share_of_its_oxygens_on_Si": 0.15, "share_of_its_oxygens_on_Hf": 0.68}}, "Si_O_Si_bridges": 45, "oxygens_on_one_Si": 6, "O_O_bonds": 0}, "structure_from_the_learned_potentials": {"cell_angstrom": [10.5, 10.5, 30.0], "elements": "O Si Si O O Si Si O O Si O O Si O O O O O Si O O O O O O O O O Si O O Si O O O Si Si O O O Si O O O Si O O Si O O Si Si Si O Si O O O O Si O O Si Si Si O Si Si O O O O O O Hf O Hf Hf O O O O Hf Hf O Hf O O O O O O Hf Hf O O Hf Hf O O Hf O O Hf Hf O O O O Hf Hf O O Hf O O Hf O O O O O Hf O O Hf O Hf O Hf O O O O Hf O O O Hf O O O O Hf Zr O Zr O O Zr O O O O O Zr O O O Zr O Zr O O O Zr O O O O Zr Zr Zr O O O O O Zr Zr", "tags": "011101000001011010001111010101010000000011110111101000111001010111011001112211222121221112221211221122122221111211211122121212111222221211221121111111111111111111111111111111111111", "positions_angstrom": [[0.079, 10.281, 7.558], [9.517, 2.563, 10.385], [7.234, 6.008, 10.337], [1.989, 3.382, 9.51], [1.404, 2.57, 7.355], [6.879, 3.466, 8.974], [5.028, 10.358, 6.923], [2.867, 2.865, 5.244], [10.083, 4.404, 7.578], [9.795, 4.608, 5.967], [2.537, 8.238, 8.327], [8.098, 2.786, 9.725], [1.362, 2.436, 5.733], [8.649, 8.682, 11.928], [3.576, 10.085, 10.615], [9.0, 10.304, 5.399], [7.317, 7.504, 9.797], [5.268, 10.115, 8.502], [1.043, 3.939, 8.154], [8.203, 4.44, 5.616], [8.662, 9.45, 9.462], [5.906, 5.952, 11.286], [1.596, 1.226, 11.008], [1.043, 9.193, 10.038], [4.459, 1.349, 6.619], [8.066, 2.699, 14.734], [0.972, 0.906, 5.343], [4.536, 7.821, 10.08], [0.024, 10.211, 5.921], [3.848, 2.245, 11.317], [4.045, 9.175, 6.39], [5.383, 2.631, 11.577], [6.815, 3.069, 7.399], [0.403, 8.743, 5.4], [2.076, 5.134, 7.76], [9.358, 0.05, 8.611], [3.682, 5.298, 7.982], [0.218, 3.483, 5.206], [10.279, 6.094, 5.517], [7.656, 1.917, 5.28], [4.416, 6.341, 10.733], [0.497, 5.688, 12.258], [8.643, 5.756, 11.116], [6.151, 1.361, 12.247], [0.621, 7.326, 6.14], [4.051, 5.344, 9.532], [9.534, 2.426, 11.987], [4.877, 9.4, 9.947], [6.258, 9.551, 10.92], [2.228, 7.192, 5.929], [10.235, 5.555, 10.839], [4.264, 2.882, 6.09], [7.805, 0.562, 6.144], [8.265, 0.832, 7.69], [1.974, 10.14, 11.029], [5.729, 3.055, 10.032], [7.062, 5.076, 9.036], [6.435, 10.212, 6.14], [4.238, 3.925, 7.348], [2.054, 5.267, 12.563], [4.31, 6.599, 7.228], [0.599, 6.615, 9.953], [3.308, 7.849, 6.938], [2.356, 2.67, 10.908], [1.08, 7.888, 9.027], [9.98, 1.224, 9.6], [7.058, 3.302, 5.828], [7.753, 8.812, 10.62], [3.219, 6.155, 11.81], [5.545, 3.432, 5.211], [0.199, 7.421, 7.724], [4.128, 10.084, 14.069], [9.481, 7.492, 21.011], [4.448, 7.44, 21.081], [4.061, 3.836, 23.268], [0.179, 3.839, 24.742], [8.096, 0.454, 19.585], [5.402, 9.231, 20.66], [5.477, 5.591, 22.785], [2.947, 5.586, 22.98], [2.621, 0.335, 24.791], [1.281, 1.564, 14.178], [6.725, 2.085, 24.368], [2.968, 7.572, 19.038], [8.198, 5.587, 22.98], [6.726, 9.085, 24.369], [9.35, 6.915, 14.804], [8.623, 4.044, 17.548], [4.895, 6.957, 18.665], [7.87, 7.335, 24.792], [5.43, 3.839, 24.74], [5.474, 2.089, 22.783], [5.581, 6.542, 16.844], [1.476, 9.084, 24.37], [7.073, 0.446, 17.748], [0.117, 4.723, 16.062], [1.476, 5.585, 24.371], [4.062, 7.337, 23.269], [9.523, 9.339, 18.986], [9.486, 3.706, 21.204], [1.476, 2.086, 24.368], [0.18, 0.339, 24.742], [5.481, 4.505, 18.519], [9.313, 3.836, 23.268], [9.312, 7.338, 23.268], [0.179, 7.341, 24.744], [0.225, 2.09, 22.785], [7.111, 2.503, 19.833], [4.128, 0.381, 21.051], [8.378, 7.412, 19.292], [5.129, 5.575, 20.258], [2.948, 9.085, 22.98], [1.607, 7.514, 20.577], [8.379, 3.995, 19.546], [7.871, 0.335, 24.791], [1.736, 3.542, 21.133], [4.198, 3.452, 17.476], [4.588, 3.837, 21.133], [2.62, 7.333, 24.793], [2.947, 2.088, 22.979], [7.069, 8.835, 19.637], [8.198, 9.087, 22.98], [8.234, 0.686, 16.071], [2.622, 3.835, 24.794], [1.524, 0.333, 20.767], [9.311, 0.337, 23.267], [9.487, 0.343, 21.14], [5.377, 2.045, 20.677], [2.21, 3.715, 17.067], [4.061, 0.337, 23.267], [5.429, 0.34, 24.741], [0.227, 5.591, 22.786], [8.198, 2.087, 22.978], [5.429, 7.34, 24.744], [0.352, 9.133, 20.633], [0.226, 9.09, 22.784], [8.998, 9.368, 16.204], [6.635, 0.373, 20.943], [6.726, 5.585, 24.37], [5.476, 9.089, 22.785], [0.066, 4.623, 19.141], [9.463, 2.032, 19.094], [7.872, 3.835, 24.793], [0.405, 2.1, 20.668], [8.862, 8.624, 13.974], [1.58, 9.282, 18.692], [2.786, 0.514, 19.102], [3.263, 0.373, 16.838], [2.279, 5.494, 14.127], [5.106, 10.24, 16.812], [6.945, 8.608, 13.933], [2.991, 5.592, 19.695], [4.359, 1.906, 18.87], [1.454, 1.985, 18.794], [4.089, 5.274, 16.314], [0.244, 8.655, 17.189], [7.345, 5.722, 20.063], [9.832, 6.982, 17.784], [9.951, 1.748, 16.246], [6.326, 3.611, 14.618], [5.569, 3.733, 12.777], [2.168, 10.329, 14.391], [6.83, 5.356, 15.465], [4.265, 9.429, 18.917], [8.998, 0.272, 14.033], [0.178, 3.156, 17.53], [7.433, 6.791, 17.528], [1.059, 9.064, 15.406], [5.105, 8.371, 16.303], [2.012, 7.13, 17.286], [5.913, 10.227, 13.376], [9.892, 2.019, 13.879], [1.155, 5.306, 20.706], [1.745, 9.643, 12.553], [5.2, 2.724, 15.977], [6.371, 0.425, 15.233], [10.273, 4.053, 10.119], [2.016, 3.707, 12.128], [8.781, 5.752, 16.323], [2.035, 5.488, 16.061]]}, "structure_after_r2SCAN": {"cell_angstrom": [10.5, 10.5, 30.0], "elements": "O Si Si O O Si Si O O Si O O Si O O O O O Si O O O O O O O O O Si O O Si O O O Si Si O O O Si O O O Si O O Si O O Si Si Si O Si O O O O Si O O Si Si Si O Si Si O O O O O O Hf O Hf Hf O O O O Hf Hf O Hf O O O O O O Hf Hf O O Hf Hf O O Hf O O Hf Hf O O O O Hf Hf O O Hf O O Hf O O O O O Hf O O Hf O Hf O Hf O O O O Hf O O O Hf O O O O Hf Zr O Zr O O Zr O O O O O Zr O O O Zr O Zr O O O Zr O O O O Zr Zr Zr O O O O O Zr Zr", "tags": "011101000001011010001111010101010000000011110111101000111001010111011001112211222121221112221211221122122221111211211122121212111222221211221121111111111111111111111111111111111111", "positions_angstrom": [[0.079, 10.281, 7.558], [9.471, 2.584, 10.358], [7.219, 6.01, 10.295], [1.945, 3.366, 9.5], [1.404, 2.57, 7.355], [6.857, 3.494, 8.948], [5.028, 10.358, 6.923], [2.867, 2.865, 5.244], [10.083, 4.404, 7.578], [9.795, 4.608, 5.967], [2.537, 8.238, 8.327], [8.026, 2.797, 9.757], [1.362, 2.436, 5.733], [8.66, 8.599, 11.873], [3.63, 9.994, 10.749], [9.0, 10.304, 5.399], [7.31, 7.496, 9.736], [5.268, 10.115, 8.502], [1.043, 3.939, 8.154], [8.203, 4.44, 5.616], [8.682, 9.424, 9.44], [5.906, 5.95, 11.267], [1.556, 1.161, 10.985], [1.073, 9.172, 10.048], [4.459, 1.349, 6.619], [7.756, 2.828, 14.631], [0.972, 0.906, 5.343], [4.551, 7.785, 10.014], [0.024, 10.211, 5.921], [3.808, 2.08, 11.105], [4.045, 9.175, 6.39], [5.287, 2.594, 11.413], [6.815, 3.069, 7.399], [0.403, 8.743, 5.4], [2.076, 5.134, 7.76], [9.358, 0.05, 8.611], [3.682, 5.298, 7.982], [0.218, 3.483, 5.206], [10.279, 6.094, 5.517], [7.656, 1.917, 5.28], [4.416, 6.326, 10.706], [0.466, 5.58, 12.171], [8.618, 5.733, 11.069], [6.133, 1.35, 12.005], [0.621, 7.326, 6.14], [4.045, 5.317, 9.527], [9.508, 2.532, 11.953], [4.876, 9.362, 9.917], [6.26, 9.511, 10.866], [2.228, 7.192, 5.929], [10.2, 5.531, 10.761], [4.264, 2.882, 6.09], [7.805, 0.562, 6.144], [8.265, 0.832, 7.69], [1.975, 10.095, 11.088], [5.637, 3.114, 9.915], [7.048, 5.098, 8.984], [6.435, 10.212, 6.14], [4.238, 3.925, 7.348], [2.04, 5.24, 12.46], [4.31, 6.599, 7.228], [0.589, 6.61, 9.932], [3.308, 7.849, 6.938], [2.316, 2.6, 10.856], [1.081, 7.885, 9.025], [9.935, 1.234, 9.599], [7.058, 3.302, 5.828], [7.759, 8.783, 10.579], [3.192, 6.188, 11.757], [5.545, 3.432, 5.211], [0.199, 7.421, 7.724], [3.898, 10.249, 14.178], [8.794, 7.327, 20.74], [3.771, 7.238, 20.784], [3.351, 3.648, 22.96], [-0.531, 3.65, 24.435], [7.4, 0.266, 19.291], [4.709, 9.05, 20.369], [4.767, 5.402, 22.477], [2.237, 5.397, 22.672], [1.911, 0.146, 24.483], [1.043, 1.586, 14.105], [6.015, 1.897, 24.061], [2.324, 7.38, 18.768], [7.488, 5.398, 22.672], [6.016, 8.896, 24.061], [9.099, 7.08, 14.958], [8.055, 3.926, 17.273], [4.277, 6.707, 18.333], [7.16, 7.146, 24.484], [4.72, 3.65, 24.432], [4.764, 1.9, 22.475], [5.017, 6.601, 16.507], [0.766, 8.895, 24.062], [6.482, 0.424, 17.382], [-0.394, 4.513, 15.685], [0.766, 5.396, 24.063], [3.352, 7.148, 22.962], [8.84, 9.128, 18.688], [8.745, 3.482, 20.897], [0.766, 1.897, 24.06], [-0.53, 0.15, 24.434], [4.956, 4.141, 18.469], [8.603, 3.648, 22.96], [8.602, 7.149, 22.961], [-0.531, 7.152, 24.437], [-0.485, 1.901, 22.477], [6.495, 2.258, 19.589], [3.438, 0.233, 20.758], [7.699, 7.242, 19.032], [4.484, 5.383, 20.031], [2.238, 8.896, 22.672], [0.944, 7.338, 20.287], [7.66, 3.805, 19.248], [7.161, 0.146, 24.483], [1.038, 3.36, 20.897], [3.643, 3.33, 17.294], [3.88, 3.641, 20.866], [1.91, 7.144, 24.485], [2.237, 1.899, 22.671], [6.377, 8.675, 19.325], [7.488, 8.898, 22.672], [7.83, 0.758, 15.876], [1.912, 3.647, 24.486], [0.83, 0.132, 20.468], [8.601, 0.148, 22.959], [8.788, 0.16, 20.823], [4.698, 1.878, 20.357], [1.664, 3.601, 16.899], [3.351, 0.148, 22.96], [4.719, 0.152, 24.433], [-0.483, 5.402, 22.478], [7.488, 1.899, 22.671], [4.719, 7.151, 24.436], [-0.331, 8.94, 20.323], [-0.484, 8.901, 22.476], [8.428, 9.398, 16.014], [5.925, 0.185, 20.634], [6.016, 5.396, 24.062], [4.766, 8.901, 22.478], [-0.571, 4.455, 18.929], [8.819, 1.852, 18.754], [7.162, 3.646, 24.485], [-0.285, 1.918, 20.38], [8.758, 8.783, 13.895], [0.872, 9.083, 18.366], [2.12, 0.278, 18.842], [2.619, 0.189, 16.497], [2.171, 5.522, 14.014], [4.63, 10.478, 16.198], [6.758, 8.823, 13.701], [2.364, 5.388, 19.418], [3.727, 1.63, 18.528], [0.855, 1.839, 18.571], [3.606, 5.136, 16.201], [-0.446, 8.408, 16.878], [6.699, 5.569, 19.808], [9.21, 6.738, 17.625], [9.607, 1.655, 16.053], [5.89, 3.415, 14.512], [5.275, 3.66, 12.653], [1.805, 10.343, 14.49], [6.29, 5.256, 15.193], [3.443, 9.128, 18.786], [8.767, 0.391, 13.882], [-0.337, 3.07, 17.36], [6.834, 6.633, 17.232], [0.362, 9.101, 15.09], [4.763, 8.516, 16.121], [1.407, 6.986, 16.955], [5.606, 10.245, 13.074], [9.667, 2.163, 13.89], [0.535, 5.138, 20.466], [1.736, 9.588, 12.582], [4.624, 2.482, 15.818], [6.119, 0.715, 14.784], [10.239, 4.052, 10.016], [2.125, 3.672, 12.077], [8.235, 5.591, 16.06], [1.533, 5.33, 15.834]]}, "run_times": ["melt and quench of 2 cells with the learned potential PET-MAD, 64 runs (180 atoms): 3,702 to 5,894 s each on 4 vCPUs (AMD EPYC, Intel Xeon).", "r²SCAN relaxation, 128 runs (180 atoms): 91 to 1,520 s each on 16 vCPUs (AMD EPYC, Intel Xeon).", "HSE06 single point, 4 runs (180 atoms): 464 to 622 s each on 16 vCPUs (AMD EPYC)."]}